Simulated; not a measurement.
{"formula": "YAuOSe", "space_group": "Cmme", "property": "relaxed structure and formation energy", "method": {"name": "r²SCAN", "program": "dft", "known_error": "On compounds other than oxides and halides in our tests, it missed measured formation enthalpies by 0.06 eV per atom and volumes by 1.6% on average. Its competing phases and elements may have used any of our builds. Put on one zero, their energies agreed within 0.13 meV per atom in nine of ten, but about one magnetic run in fifty ended in another state."}, "notes": ["A learned potential took the relaxation's first steps, and DFT finished it. No distortion of lower symmetry was looked for, except any that an order of spins or orbitals brings, so the crystal may be unstable against one.", "The values with spin–orbit coupling rest on a further run, with no atom moved. All the others leave it out.", "The hull is built from a list of measured and predicted phases of these elements, in the same method. Most of those were relaxed by a learned potential and then loosely by DFT, which in a few left the potential's cell as it was.", "In our tests the cohesive energies of 22 transition metals missed by 0.4 eV per atom on average, and a compound carries its elements' errors in proportion.", "Our list of phases has no other structure of this formula, so none was compared.", "With spin–orbit coupling a gap in r²SCAN is usually too narrow, so it needn't be nearer the real one than the gap without."], "caution": "Some of these results are doubtful; see the notes after them.", "structure": {"cell": {"a": 5.588, "b": 5.62, "c": 9.58}, "sites": [["Y", "4g", 0, 0.25, 0.3865], ["Au", "4e", 0.25, 0.25, 0], ["O", "4b", 0.25, 0, 0.5], ["Se", "4g", 0, 0.25, 0.7799]], "relaxed_in": "r²SCAN", "before_relaxation": {"source": "a calculated one from the Open Quantum Materials Database", "space_group": "Cmme", "cell": {"a": 5.63, "b": 5.643, "c": 9.598}, "sites": [["Y", "4g", 0, 0.25, 0.3853], ["Au", "4e", 0.25, 0.25, 0], ["O", "4b", 0.25, 0, 0.5], ["Se", "4g", 0, 0.25, 0.7787]]}}, "values": {"formation_energy_eV_per_atom": -2.111, "energy_above_hull_meV_per_atom": 59, "cohesive_energy_eV_per_atom": 5.34, "band_gap_eV": 0.83, "gap_is_direct": false, "least_direct_gap_eV": 0.88, "density_g_per_cm3": 8.41, "volume_Å3_per_atom": 18.8, "magnetic_order": "none", "formation_energy_with_spin_orbit_eV_per_atom": -2.105, "band_gap_with_spin_orbit_eV": 0.67, "least_direct_gap_with_spin_orbit_eV": 0.72, "dimensions_of_bonding": 3, "is_polar": false, "nearest_neighbours_Å": {"Y–O": 2.26, "Au–Se": 2.53}, "neighbours": {"Y": "4 O at 2.26 Å and 4 Se (2 at 3.22 and 2 at 3.23 Å) [1 more Se at 3.77 Å]", "Au": "2 Se at 2.53 Å (180° apart) and 4 Au (2 at 2.79 and 2 at 2.81 Å)", "O": "4 Y at 2.26 Å", "Se": "2 Au at 2.53 Å (67° apart) and 4 Y (2 at 3.22 and 2 at 3.23 Å)"}, "shortest_distances_of_other_pairs_Å": {"Y–Y": 3.54, "Y–Au": 3.96}, "lowest_mixture_of_other_formulas": [{"formula": "Y2O2Se", "space_group": "P-3m1", "share_of_atoms": 0.625, "formation_energy_eV_per_atom": -3.421, "structure_is_from": "the Materials Project"}, {"formula": "AuSe", "space_group": "C2/m", "share_of_atoms": 0.25, "formation_energy_eV_per_atom": -0.132, "structure_is_from": "the Materials Project"}, {"formula": "Au", "share_of_atoms": 0.125}], "energy_above_that_mixture_meV_per_atom": 59}, "notes_on_the_results": {"notes": ["Through its 4 O and 4 Se, Y shares faces with 4 Y, edges with 4 Y, and corners with 4 Y. That count leaves out Au.", "The formation energy is relative to hcp Y (ferromagnetic in r²SCAN, unlike the real metal; the moments lower that metal by about 40 meV per Y atom), fcc Au, O₂ molecules and trigonal Se.", "No moments survive from a start with parallel spins.", "The band gap is indirect, from the zone-boundary point k = (0, 1, 0) to a point near k = (0.84, 0, 0). At their nearest, the two edges' k-points lie 0.17 Å⁻¹ apart. The least direct gap lies at a point near k = (0.85, 0, 0). Here k is in the reciprocal axes of the conventional cell.", "In our tests on compounds of Rh, Ir, Pd, Pt or Au with oxygen or a halogen, so narrow a gap in r²SCAN was typically 45 to 65% narrower than HSE06's, which may itself be too wide."]}, "run_times": {"relaxation_and_ground_state": ["The learned potential PET-MAD, first guess at the structure, which DFT may not use (8 atoms): 19 s on 4 vCPUs (AMD EPYC).", "r²SCAN single point, 3 runs (8 atoms): from 9 s (100 k-points) to 19 s (256 k-points) on 4 vCPUs (Intel Xeon), summing to 41 s.", "r²SCAN relaxation (8 atoms, 144 k-points, 5 steps): 15 s on 4 vCPUs (Intel Xeon).", "r²SCAN single point with band energies, 3 runs (8 atoms, 144 k-points): from 14 s (bands at 33 k-points) to 24 s (bands at 167 k-points) on 4 vCPUs (Intel Xeon), summing to 52 s.", "r²SCAN+SOC single point with band energies, 2 runs (8 atoms, 100 k-points): 11 s (bands at 11 k-points) and 17 s (with a search for the band edges over many further k-points) on 16 vCPUs (Intel Xeon).", "Together these used 16 vCPU-minutes."]}}